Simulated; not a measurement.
{"formula": "Pd3Bi4", "space_group": "C2/m", "property": "plasma frequency and Fermi velocity", "method": {"name": "r²SCAN", "program": "The DFT code and BoltzTraP2 26.3.1", "known_error": "In our tests on 28 metals, its plasma frequencies missed the measured ones by 13% in the median and were mostly too high, most of all in the magnets Fe and FeSn, at 1.7 and 2.6 times the measured."}, "notes": ["BoltzTraP2 interpolated the bands from 2646 irreducible k-points. The sums over the Fermi surface are at 300 K, without spin–orbit coupling. The plasma frequency is Drude's, unscreened. All electrons are taken to have one mean free path λ, which isn't calculated. Correlations that make electrons heavier are left out."], "values": {"plasma_frequency_eV": 4.86, "rms_fermi_velocity_1e5_m_per_s": 7.38, "resistivity_times_mean_free_path_1e-16_ohm_m2": 16.2, "lowest_plasma_frequency_eV": 4.14, "highest_plasma_frequency_eV": 5.2, "resistivity_times_mean_free_path_along_best_axis_1e-16_ohm_m2": 14.5, "resistivity_times_mean_free_path_along_worst_axis_1e-16_ohm_m2": 20.4}, "structure": {"cell": {"a": 13.344, "b": 4.399, "c": 5.897, "beta": 106.67}, "sites": [["Pd", "2a", 0, 0, 0], ["Pd", "4i", 0.2239, 0, 0.3249], ["Bi", "4i", 0.1721, 0, 0.8148], ["Bi", "4i", 0.4266, 0, 0.6876]], "relaxed_in": "r²SCAN", "starting_structure": "a calculated one from the Alexandria database"}, "ground_state": {"method": "r²SCAN", "program": "dft", "energy_above_hull_meV_per_atom": 17, "magnetic_order": "none"}, "notes_on_the_results": {"notes": ["The plasma frequency is 5.20 eV along b, 5.17 at 11° from [10−1] and 4.14 at 32° from the normal to the ab plane, with a root mean square of 4.86. On their own k-mesh, these sums have 0.39 states per eV and atom at the Fermi level.", "The resistivity times λ is 14.5 × 10⁻¹⁶ Ω m² at 15° from [10−1], 14.8 along b and 20.4 at 28° from [101], with a harmonic mean of 16.2."]}, "run_times": {"this_property": ["r²SCAN single point with band energies, 8 runs (7 atoms, 315 k-points): from 9 s (bands at 364 k-points) to 24 s (bands at 1,323 k-points) on 16 vCPUs (AMD EPYC), summing to 2.2 min.", "BoltzTraP2, band interpolation and Boltzmann transport, 4 runs (7 atoms, 5 bands): from 6 s (128 irreducible k-points) to 40 s (2,646 irreducible k-points) on 4 vCPUs (AMD EPYC), summing to 63 s.", "Together these used 40 vCPU-minutes."]}}